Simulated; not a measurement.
{"material": "amorphous SiO₂/largely crystalline HfO₂ with an oxide layer of 75% Pa and 25% Nb", "family": "dipole layers between amorphous silica and largely crystalline hafnia", "design": {"dopant": "Nb", "codopant": "Pa", "share": 75}, "added_cations_1e14_per_cm2": {"Nb": 1.81, "Pa": 5.44}, "method": "Learned potentials made this structure. NEP89 quenched the two films, and PET-MAD relaxed them, and then, with every mass set to 25 u, melted the middle of the stack at 5000 K, held it at 3200 K for 4.5 ps, cooled it to 1400 K in 9 ps and then to 100 K, and relaxed it. r²SCAN at 500 eV (PAW, Γ point, dipole correction) then relaxed it for up to 12 steps, towards 0.12 eV/Å. Atoms tagged 0 stayed where the potentials put them, and those tagged 2 moved as one body. The undoped stacks' and crystalline oxides' values were calculated beforehand in the DFT code, with the same PAW files. A threshold shift is the vacuum step of a blank, which is the same stack with a layer of HfO₂, less this stack's.", "check_against_measurements": "This method missed its check: for six elements, differences between mean shifts were 0.32 V off, where 0.25 was allowed and predicting no change gives 0.44. That supports a large change's direction, and not its size. The other quantities are unchecked. No measured shift was compared for Nb. No measured shift was compared for Pa.", "limits": "There is no silicon channel, gate metal or fixed charge, and the layer was put at the interface by hand. The potentials have no explicit long-range electrostatics. PET-MAD's energies favour large dipoles more than r²SCAN's do, so it probably exaggerates differences between layers. The slab's free faces can set its gap. The melt's height is fixed by an assumed volume for each oxide, which the added thickness mostly repeats.", "note": "This is one small glass. Its step scatters from glass to glass by 0.6 to 1.2 V, depending on the layer, so only the mean of many is a prediction. A state's shares are as the DFT code divides it among the atoms, and another division would give other shares.", "zero_of_the_shifts": "The blank only adds HfO₂ to HfO₂, which should shift nothing, yet its vacuum step lies 0.26 ± 0.05 V from that of the stack with no layer, for an unknown cause. So the zero of these shifts is unsure by about that much, and those from the blank were mostly more negative than the measured ones. This layer's mean shift is negative from the blank and positive from the stack with no layer, so the calculation doesn't show which way it moves a threshold.", "threshold_shift_of_all_cells_V": {"mean": -0.155, "standard_error": 0.06, "cells": 128, "mean_from_the_stack_with_no_layer": 0.11}, "r2SCAN": {"vacuum_step_hafnia_less_silica_eV": -0.479, "slab_gap_eV": 2.771, "highest_filled_state_shares": {"O": 0.95, "Si": 0.0, "Hf": 0.05, "Pa": 0.0, "Nb": 0.0}, "lowest_empty_state_shares": {"O": 0.09, "Si": 0.0, "Hf": 0.0, "Pa": 0.91, "Nb": 0.0}, "threshold_shift_V": -0.91, "largest_force_left_eV_per_angstrom": 0.064, "dopants": {"Nb": {"effective_coordination_number": 4.46, "oxygen_bond_angstrom": 1.911, "share_of_its_oxygens_on_Si": 0.0, "share_of_its_oxygens_on_Hf": 0.75}, "Pa": {"effective_coordination_number": 4.96, "oxygen_bond_angstrom": 2.147, "share_of_its_oxygens_on_Si": 0.2, "share_of_its_oxygens_on_Hf": 0.52}}, "Si_O_Si_bridges": 45, "oxygens_on_one_Si": 6, "O_O_bonds": 0}, "structure_from_the_learned_potentials": {"cell_angstrom": [10.5, 10.5, 30.0], "elements": "O O O Si O O Si Si O O O O O O Si O O Si Si O O O Si O O Si Si Si Si O O O Si Si O O O O O O O O O Si O Si O O O O O O Si Si Si O Si O Si O Si O O Si O Si Si O O O O O O O Hf O O O Hf O O O Hf O O O O Hf Hf Hf O Hf Hf Hf O Hf Hf O Hf O Hf Hf O O O Hf Hf O O O O O Hf O O O Hf O O O Hf Hf O Hf O Hf Hf O O O O O O O O O Hf O O O O O O O O Pa O O Pa O O O O O Nb O Pa O O Pa O O O O Nb O Pa Pa O O O O", "tags": "0010101110110011100001100000111101010111100011001100110001111111000011002121222112111212221121211121112122122111121222122221211111122211222212121111111111111111111111111111", "positions_angstrom": [[1.993, 1.491, 8.947], [4.124, 2.274, 7.55], [10.001, 7.224, 11.782], [9.264, 4.665, 6.026], [8.677, 8.815, 10.155], [5.684, 2.677, 5.519], [4.736, 9.689, 9.499], [3.922, 2.86, 11.476], [8.24, 0.838, 10.325], [8.797, 4.752, 7.58], [7.833, 7.957, 12.752], [1.359, 5.931, 13.004], [2.145, 7.383, 8.01], [10.11, 0.345, 8.702], [6.253, 4.874, 11.027], [6.524, 6.716, 14.704], [3.589, 3.185, 9.905], [0.971, 0.713, 7.94], [4.201, 2.12, 5.944], [4.209, 0.537, 5.582], [8.827, 8.846, 6.035], [4.389, 1.374, 12.04], [8.721, 10.211, 9.279], [0.707, 1.694, 6.657], [6.186, 9.282, 6.015], [2.077, 8.446, 6.777], [9.853, 7.606, 6.345], [4.667, 9.713, 6.403], [5.532, 0.23, 11.853], [10.463, 8.198, 17.147], [7.652, 4.553, 11.809], [6.657, 4.623, 9.419], [0.854, 7.152, 8.975], [8.924, 3.668, 11.368], [7.365, 2.613, 7.649], [5.208, 3.821, 11.655], [4.688, 10.034, 7.991], [1.043, 8.443, 10.031], [9.221, 6.466, 14.59], [0.875, 5.914, 10.044], [5.126, 9.15, 12.222], [10.065, 7.369, 7.972], [2.804, 2.816, 5.371], [7.881, 3.848, 8.567], [5.734, 0.215, 10.245], [8.406, 0.776, 11.92], [1.689, 9.894, 7.382], [1.978, 3.761, 7.648], [10.26, 4.429, 11.82], [5.683, 6.344, 11.463], [3.549, 8.567, 6.102], [7.71, 10.076, 8.039], [2.286, 8.908, 10.984], [7.915, 7.428, 14.323], [2.926, 2.761, 8.517], [8.186, 3.61, 5.353], [1.425, 3.113, 6.263], [5.269, 8.187, 9.79], [8.995, 8.472, 11.737], [9.349, 10.004, 12.297], [4.866, 7.737, 11.301], [9.115, 2.242, 12.238], [6.928, 0.657, 12.592], [0.46, 5.921, 11.674], [9.304, 6.249, 5.609], [7.235, 2.443, 6.027], [7.643, 9.903, 6.428], [7.726, 0.898, 5.736], [8.873, 3.381, 9.779], [2.54, 3.161, 12.261], [0.268, 4.088, 5.692], [0.856, 7.983, 5.794], [8.286, 4.882, 24.595], [9.377, 8.429, 20.97], [1.742, 3.129, 24.219], [7.906, 3.553, 16.173], [8.284, 1.382, 24.591], [0.27, 10.13, 22.834], [9.657, 8.379, 23.12], [9.374, 1.431, 20.896], [3.241, 7.592, 11.378], [0.268, 3.131, 22.832], [2.703, 10.142, 20.509], [1.595, 8.394, 20.765], [9.378, 4.787, 20.949], [2.993, 10.137, 22.636], [4.121, 8.399, 20.953], [1.742, 10.13, 24.221], [1.743, 6.628, 24.215], [6.993, 6.629, 24.223], [0.852, 8.352, 14.587], [2.684, 3.133, 20.541], [4.408, 8.382, 23.117], [0.125, 8.34, 19.267], [3.037, 8.382, 24.587], [8.018, 10.16, 20.442], [7.963, 6.66, 20.541], [0.055, 1.616, 17.121], [6.989, 3.129, 24.22], [5.259, 4.233, 15.02], [7.99, 3.157, 20.419], [0.16, 4.944, 19.312], [0.594, 1.38, 24.647], [6.557, 3.252, 18.79], [3.037, 4.879, 24.585], [9.656, 1.38, 23.12], [0.187, 1.353, 19.261], [5.845, 8.383, 24.647], [5.518, 3.128, 22.829], [4.066, 10.225, 18.96], [4.067, 3.16, 19.061], [1.309, 6.623, 18.997], [5.298, 1.474, 19.171], [2.995, 6.631, 22.631], [3.996, 6.563, 19.042], [5.521, 6.631, 22.833], [4.404, 1.379, 23.12], [0.596, 4.882, 24.645], [8.135, 8.767, 15.254], [8.244, 10.13, 22.636], [6.992, 10.13, 24.219], [9.654, 4.88, 23.12], [8.287, 8.38, 24.593], [5.342, 4.892, 19.389], [0.596, 8.377, 24.646], [2.658, 6.634, 20.556], [4.799, 6.401, 15.624], [1.606, 1.36, 20.784], [8.188, 0.691, 16.199], [1.283, 10.129, 18.971], [6.872, 8.493, 20.625], [8.243, 6.63, 22.637], [0.271, 6.629, 22.825], [5.844, 4.88, 24.644], [4.148, 1.381, 20.942], [9.316, 6.621, 19.126], [4.408, 4.88, 23.115], [5.842, 1.379, 24.646], [2.99, 3.125, 22.632], [3.035, 1.381, 24.595], [4.104, 4.887, 21.015], [8.24, 3.133, 22.635], [9.245, 3.178, 18.781], [5.523, 10.131, 22.827], [9.303, 10.124, 18.923], [10.339, 9.842, 16.001], [3.248, 9.851, 10.084], [1.92, 9.735, 12.311], [1.04, 2.176, 13.42], [6.577, 10.17, 18.538], [1.984, 10.027, 16.107], [10.483, 4.871, 17.152], [2.622, 5.922, 15.809], [6.858, 4.845, 20.787], [9.741, 3.244, 16.619], [5.295, 8.118, 16.806], [2.976, 9.572, 14.337], [6.844, 1.383, 20.52], [1.247, 3.147, 19.075], [5.287, 8.335, 19.011], [0.162, 3.57, 14.939], [6.563, 6.591, 19.027], [3.804, 7.707, 14.41], [5.446, 1.742, 16.933], [6.028, 3.514, 16.489], [5.325, 5.108, 17.29], [0.781, 6.261, 15.152], [6.529, 10.16, 16.162], [10.398, 0.784, 14.394], [1.588, 4.898, 20.825], [5.07, 10.299, 14.785], [2.577, 1.294, 14.259]]}, "structure_after_r2SCAN": {"cell_angstrom": [10.5, 10.5, 30.0], "elements": "O O O Si O O Si Si O O O O O O Si O O Si Si O O O Si O O Si Si Si Si O O O Si Si O O O O O O O O O Si O Si O O O O O O Si Si Si O Si O Si O Si O O Si O Si Si O O O O O O O Hf O O O Hf O O O Hf O O O O Hf Hf Hf O Hf Hf Hf O Hf Hf O Hf O Hf Hf O O O Hf Hf O O O O O Hf O O O Hf O O O Hf Hf O Hf O Hf Hf O O O O O O O O O Hf O O O O O O O O Pa O O Pa O O O O O Nb O Pa O O Pa O O O O Nb O Pa Pa O O O O", "tags": "0010101110110011100001100000111101010111100011001100110001111111000011002121222112111212221121211121112122122111121222122221211111122211222212121111111111111111111111111111", "positions_angstrom": [[1.993, 1.491, 8.947], [4.124, 2.274, 7.55], [9.921, 7.208, 11.74], [9.264, 4.665, 6.026], [8.679, 8.822, 10.116], [5.684, 2.677, 5.519], [4.762, 9.726, 9.503], [3.943, 2.91, 11.455], [8.233, 0.844, 10.326], [8.797, 4.752, 7.58], [7.734, 8.012, 12.652], [1.263, 5.967, 13.03], [2.145, 7.383, 8.01], [10.11, 0.345, 8.702], [6.275, 4.9, 11.002], [6.362, 6.904, 14.616], [3.62, 3.199, 9.879], [0.971, 0.713, 7.94], [4.201, 2.12, 5.944], [4.209, 0.537, 5.582], [8.827, 8.846, 6.035], [4.364, 1.419, 12.034], [8.718, 10.229, 9.273], [0.707, 1.694, 6.657], [6.186, 9.282, 6.015], [2.077, 8.446, 6.777], [9.853, 7.606, 6.345], [4.667, 9.713, 6.403], [5.508, 0.264, 11.87], [10.199, 8.557, 17.018], [7.681, 4.598, 11.781], [6.673, 4.639, 9.399], [0.854, 7.152, 8.975], [8.913, 3.669, 11.34], [7.365, 2.613, 7.649], [5.259, 3.827, 11.632], [4.688, 10.034, 7.991], [1.043, 8.435, 10.019], [9.079, 6.695, 14.58], [0.865, 5.916, 10.044], [5.132, 9.17, 12.182], [10.065, 7.369, 7.972], [2.804, 2.816, 5.371], [7.881, 3.848, 8.567], [5.717, 0.282, 10.255], [8.402, 0.789, 11.922], [1.689, 9.894, 7.382], [1.978, 3.761, 7.648], [10.27, 4.414, 11.791], [5.704, 6.362, 11.428], [3.549, 8.567, 6.102], [7.71, 10.076, 8.039], [2.318, 8.874, 10.936], [7.756, 7.615, 14.26], [2.926, 2.761, 8.517], [8.186, 3.61, 5.353], [1.425, 3.113, 6.263], [5.33, 8.233, 9.77], [8.952, 8.486, 11.696], [9.323, 9.998, 12.285], [4.901, 7.76, 11.265], [9.084, 2.272, 12.219], [6.919, 0.692, 12.593], [0.427, 5.943, 11.663], [9.304, 6.249, 5.609], [7.235, 2.443, 6.027], [7.643, 9.903, 6.428], [7.726, 0.898, 5.736], [8.887, 3.374, 9.759], [2.576, 3.352, 12.191], [0.268, 4.088, 5.692], [0.856, 7.983, 5.794], [7.966, 5.252, 24.418], [9.062, 8.801, 20.798], [1.422, 3.5, 24.042], [7.7, 3.804, 15.982], [7.963, 1.753, 24.414], [-0.05, 10.501, 22.657], [9.336, 8.75, 22.943], [9.066, 1.807, 20.721], [3.279, 7.565, 11.288], [-0.052, 3.502, 22.655], [2.418, 10.51, 20.338], [1.3, 8.761, 20.606], [9.067, 5.144, 20.764], [2.673, 10.507, 22.459], [3.813, 8.761, 20.763], [1.422, 10.5, 24.044], [1.422, 6.999, 24.038], [6.673, 7.0, 24.046], [0.7, 8.615, 14.554], [2.407, 3.499, 20.354], [4.088, 8.752, 22.94], [-0.158, 8.709, 19.13], [2.716, 8.752, 24.41], [7.726, 10.517, 20.268], [7.672, 7.004, 20.374], [-0.196, 1.929, 16.975], [6.669, 3.5, 24.043], [5.008, 4.47, 14.896], [7.688, 3.509, 20.261], [-0.111, 5.336, 19.171], [0.273, 1.751, 24.47], [6.292, 3.592, 18.59], [2.716, 5.25, 24.409], [9.336, 1.75, 22.943], [-0.084, 1.702, 19.12], [5.525, 8.754, 24.471], [5.198, 3.499, 22.652], [3.79, 10.579, 18.794], [3.801, 3.498, 18.864], [1.036, 6.998, 18.832], [5.014, 1.8, 18.987], [2.675, 7.002, 22.454], [3.732, 6.922, 18.857], [5.201, 7.002, 22.656], [4.084, 1.75, 22.943], [0.275, 5.253, 24.468], [7.922, 9.013, 15.109], [7.924, 10.501, 22.459], [6.671, 10.501, 24.043], [9.334, 5.251, 22.943], [7.966, 8.75, 24.416], [5.064, 5.241, 19.209], [0.275, 8.748, 24.469], [2.384, 6.998, 20.378], [4.597, 6.69, 15.509], [1.313, 1.729, 20.62], [8.024, 0.91, 16.013], [1.013, 10.494, 18.801], [6.566, 8.85, 20.458], [7.923, 7.001, 22.46], [-0.049, 7.0, 22.649], [5.524, 5.25, 24.467], [3.848, 1.748, 20.755], [9.037, 6.993, 18.974], [4.087, 5.25, 22.938], [5.522, 1.75, 24.469], [2.669, 3.496, 22.456], [2.715, 1.752, 24.418], [3.802, 5.247, 20.824], [7.92, 3.504, 22.459], [8.958, 3.53, 18.584], [5.202, 10.502, 22.65], [9.041, 10.492, 18.772], [10.13, 10.213, 15.886], [3.257, 9.847, 10.054], [1.922, 9.684, 12.256], [1.008, 2.662, 13.467], [6.319, 10.487, 18.365], [1.779, 10.358, 16.021], [10.203, 5.265, 17.035], [2.459, 6.163, 15.798], [6.552, 5.176, 20.62], [9.482, 3.587, 16.584], [5.114, 8.438, 16.652], [2.739, 9.81, 14.284], [6.542, 1.733, 20.34], [0.955, 3.517, 18.899], [5.018, 8.687, 18.88], [0.054, 3.921, 14.935], [6.28, 6.94, 18.886], [3.601, 7.95, 14.311], [5.275, 1.999, 16.743], [5.814, 3.793, 16.355], [5.132, 5.424, 17.128], [0.623, 6.542, 15.156], [6.333, 10.42, 15.988], [10.411, 1.047, 14.243], [1.299, 5.268, 20.658], [4.876, 10.513, 14.604], [2.475, 1.573, 14.098]]}, "run_times": ["melt and quench of 2 cells with the learned potential PET-MAD, 64 runs (172 atoms): 2,257 to 5,533 s each on 4 vCPUs (AMD EPYC, Intel Xeon).", "r²SCAN relaxation, 128 runs (172 atoms): 308 to 2,374 s each on 16 vCPUs (AMD EPYC, Intel Xeon).", "HSE06 single point, 4 runs (172 atoms): 555 to 691 s each on 16 vCPUs (AMD EPYC)."]}